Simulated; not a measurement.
{"series": "Core levels of the products of the adsorption of the compounds MI4 on bare Ru(0001)", "what_changes": "the central atom M", "about": "These values are gathered from the members' own records, and the series may have further members that aren't given here. A pair of members is compared in the methods that have both. The methods disagree on it if two put it in opposite orders, each by more than any stated margin, and it's otherwise too close to tell if one is within that margin. Signs are counted likewise. A percentage is null where the mean size is within the margin. Agreement between methods doesn't show that they're right.", "quantities": [{"quantity": "shift of the named atom's line from the free molecule's, in eV", "methods_and_checks": ["Plane-wave PAW DFT in VASP 6.6.1, as the difference of total energies with and without a core hole, corrected on a surface for the hole's periodic images. Each functional takes the same structure, which r²SCAN+rVV10 in our DFT code relaxed, mostly from a learned potential's proposal. Each element's binding energies are tied to one measured line, so the functionals' agreement on their size shows little, and it's their changes between members that test them. The runs have a frozen core, and on our test molecules r²SCAN's 2p shifts of Al, Si, P and S were on average 6 to 7% larger than all-electron PySCF's, by up to 0.6 eV, and some metals' were off by as large a share or more. A small shift whose initial- and final-state parts nearly cancel can be off by a larger one. A member with unlike atoms of an element gives the sort that its note names. Unless the quantity names an element, that atom can be of another element from one member to the next, as the one that binds comes first. Outside metals each face has its own zero, its vacuum level, so a change of binding energy between faces includes that of their potentials, and spectra wouldn't show it as it stands. Members can differ in their site and coverage, and their own records have the known errors."], "members": [{"member": "SiI4", "note": "2p3/2 of Si, bonded to 3 Ru of the surface; counted from free SiI4's Si bonded to 4 I; its sort is unchecked against measurements", "r²SCAN": -5.29, "RPBE": -5.06, "PBEsol": -4.77}, {"member": "TiI4", "note": "The runs have no spin, and for such a Ti cases with and without spin compare poorly.", "RPBE": -3.8, "PBEsol": -3.54}]}, {"quantity": "I 3d5/2 binding energy from the Fermi level, in eV", "methods_and_checks": ["Plane-wave PAW DFT in VASP 6.6.1, as the difference of total energies with and without a core hole, corrected on a surface for the hole's periodic images. Each functional takes the same structure, which r²SCAN+rVV10 in our DFT code relaxed, mostly from a learned potential's proposal. Each element's binding energies are tied to one measured line, so the functionals' agreement on their size shows little, and it's their changes between members that test them. The runs have a frozen core, and on our test molecules r²SCAN's 2p shifts of Al, Si, P and S were on average 6 to 7% larger than all-electron PySCF's, by up to 0.6 eV, and some metals' were off by as large a share or more. A small shift whose initial- and final-state parts nearly cancel can be off by a larger one. A member with unlike atoms of an element gives the sort that its note names. Unless the quantity names an element, that atom can be of another element from one member to the next, as the one that binds comes first. Outside metals each face has its own zero, its vacuum level, so a change of binding energy between faces includes that of their potentials, and spectra wouldn't show it as it stands. Members can differ in their site and coverage, and their own records have the known errors."], "members": [{"member": "SiI4", "note": "3d5/2 of I, bonded to 3 Ru of the surface; its sort is unchecked against measurements", "r²SCAN": 619.87, "RPBE": 619.94, "PBEsol": 619.95}, {"member": "TiI4", "note": "3d5/2 of I, bonded to 3 Ru of the surface; its sort is unchecked against measurements", "r²SCAN": 620.02, "RPBE": 620.07, "PBEsol": 620.09}], "agreement": {"margin": 0.1, "all methods": {"on_each_member's_sign": {"agree": 2, "disagree": 0}, "on_each_pair's_order": {"agree": 1, "disagree": 0}}, "RPBE against r²SCAN": {"on_each_member's_sign": {"agree": 2, "disagree": 0}, "on_each_pair's_order": {"agree": 1, "disagree": 0}, "mean_difference": 0.06, "mean_absolute_difference_as_percent_of_the_mean_size": 0.0, "mean_absolute_difference_in_changes_between_members_as_percent_of_their_mean_size": 13.3}, "PBEsol against r²SCAN": {"on_each_member's_sign": {"agree": 2, "disagree": 0}, "on_each_pair's_order": {"agree": 1, "disagree": 0}, "mean_difference": 0.075, "mean_absolute_difference_as_percent_of_the_mean_size": 0.0, "mean_absolute_difference_in_changes_between_members_as_percent_of_their_mean_size": 6.7}}}, {"quantity": "shift from the substrate's own line, of a surface atom that the species has changed, in eV", "methods_and_checks": ["Plane-wave PAW DFT in VASP 6.6.1, as the difference of total energies with and without a core hole, corrected on a surface for the hole's periodic images. Each functional takes the same structure, which r²SCAN+rVV10 in our DFT code relaxed, mostly from a learned potential's proposal. Each element's binding energies are tied to one measured line, so the functionals' agreement on their size shows little, and it's their changes between members that test them. The runs have a frozen core, and on our test molecules r²SCAN's 2p shifts of Al, Si, P and S were on average 6 to 7% larger than all-electron PySCF's, by up to 0.6 eV, and some metals' were off by as large a share or more. A small shift whose initial- and final-state parts nearly cancel can be off by a larger one. A member with unlike atoms of an element gives the sort that its note names. Unless the quantity names an element, that atom can be of another element from one member to the next, as the one that binds comes first. Outside metals each face has its own zero, its vacuum level, so a change of binding energy between faces includes that of their potentials, and spectra wouldn't show it as it stands. Members can differ in their site and coverage, and their own records have the known errors."], "members": [{"member": "SiI4", "note": "3d5/2 of surface Ru bonded to 9 Ru, and to Si of the species; its sort is unchecked against measurements", "r²SCAN": -0.47, "RPBE": -0.45, "PBEsol": -0.45}, {"member": "TiI4", "note": "3d5/2 of surface Ru bonded to 9 Ru, and to Ti and I of the species; its sort is unchecked against measurements", "r²SCAN": -0.3, "RPBE": -0.29, "PBEsol": -0.28}], "agreement": {"margin": 0.1, "all methods": {"on_each_member's_sign": {"agree": 2, "disagree": 0}, "on_each_pair's_order": {"agree": 1, "disagree": 0}}, "RPBE against r²SCAN": {"on_each_member's_sign": {"agree": 2, "disagree": 0}, "on_each_pair's_order": {"agree": 1, "disagree": 0}, "mean_difference": 0.015, "mean_absolute_difference_as_percent_of_the_mean_size": 3.9, "mean_absolute_difference_in_changes_between_members_as_percent_of_their_mean_size": 5.9}, "PBEsol against r²SCAN": {"on_each_member's_sign": {"agree": 2, "disagree": 0}, "on_each_pair's_order": {"agree": 1, "disagree": 0}, "mean_difference": 0.02, "mean_absolute_difference_as_percent_of_the_mean_size": 5.2, "mean_absolute_difference_in_changes_between_members_as_percent_of_their_mean_size": 0.0}}}]}